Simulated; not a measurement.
{"formula": "Ni3Ga", "space_group": "I4/mmm", "property": "magnetic ground state among collinear orders", "method": {"name": "r²SCAN", "program": "dft", "known_error": "On metals of V to Ni other than oxides and halides in our tests, it told rightly whether a magnet has a net moment or is an antiferromagnet in 82 of 96, made strong magnets' net moments 14% too large on average, and gave moments to 13 of 22 that have no magnetic order. Its competing phases and elements may have used any of our builds. Put on one zero, their energies agreed within 0.13 meV per atom in nine of ten, but about one magnetic run in fifty ended in another state."}, "notes": ["The moments are spins alone, and a site's is that within a sphere whose radius is about 0.4 of its atom's shortest bond.", "A label such as Ni1 counts that element's sites, in the structure's order.", "Moments that are too large can reverse the polarisation's sign, as they do in iron.", "In our tests r²SCAN made most magnetic metals' net moments too large, a few by over half. A weak moment can be several times too large, and even a large one may not be real."], "caution": "Some of these results are doubtful; see the notes after them.", "values": {"magnetic_order": "ferromagnetic", "kind_of_order_is_decided_in_this_method": false, "net_moment_μB_per_formula_unit": 0.78, "magnetisation_T": 0.2, "site_moments_μB": {"Ni1": 0.39, "Ni2": 0.24}, "spin_polarisation_at_fermi_level_percent": -72, "list_of_orders": [{"order": "parallel spins", "energy_meV_per_magnetic_atom": 0}, {"order": "spins opposed in 1/4 of the Ni1–Ni2 pairs at 2.48 Å and half of the Ni1–Ni1 pairs at 3.61 Å", "energy_meV_per_magnetic_atom": 1.9}, {"order": "spins opposed in all of the Ni1–Ni1 pairs at 3.61 Å (0.3 μB on only 1/3 of the Ni)", "energy_meV_per_magnetic_atom": 4.3}]}, "measured": ["Measured on Ni3Ga (Pm-3m): saturation moment per atom 0.029 μB (doped with 0.1 at.% Fe; printed per Fe atom, magnetization).", "Measured on Ni3Ga (Pm-3m): saturation moment per atom 0.122 μB (doped with 1 at.% Fe; printed per Fe atom, magnetization)."], "structure": {"cell": {"a": 3.611, "c": 6.799}, "sites": [["Ni", "2a", 0, 0, 0], ["Ni", "4d", 0, 0.5, 0.25], ["Ga", "2b", 0, 0, 0.5]], "relaxed_in": "r²SCAN", "starting_structure": "a calculated one from the Alexandria database"}, "ground_state": {"method": "r²SCAN", "program": "dft", "energy_above_hull_meV_per_atom": 31}, "notes_on_the_results": {"notes": ["By their coarse meshes of k-points, the list's energies can be several meV off.", "The polarisation is averaged over about 0.1 eV, and is negative since it favours the minority spin.", "The crystal lies 31 meV per atom above another structure of this formula, one from the Materials Project in space group Pm-3m.", "The magnetic order is undecided, since the lowest states are too close to rank with confidence. One of them has opposed spins and no net moment, and the values are for another. DFT often gives a metal weak moments that the real one lacks, so this one's may not be real.", "No state is clearly lower than this one, of those found from ten collinear starts. The list's distances and energies, per Ni, are from rougher runs with fewer k-points, on the structure relaxed from parallel spins. With the two compared states relaxed and with the full k-points, the best other state lies 0.2 meV per Ni lower. That is so slight that parallel spins are shown by convention. The list leaves out the state without moments, which lies at +5.6."]}}